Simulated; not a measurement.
{"formula": "Au4ZnSn", "space_group": "P2/m", "property": "Bader charges", "method": {"name": "r²SCAN, with Bader's analysis of the density", "program": "our DFT code", "known_error": "In our tests on over 100 crystals, our DFT code's and VASP's mean charges of an element differed by 0.01 e in the median, and by about 0.3 e at most, in perchlorates, where our DFT code's match a calculation with all the electrons."}, "notes": ["Sites are numbered by element in the order of the structure's list, and are given only where an element's atoms differ by 0.05 e or more.", "A Bader charge is not an oxidation state: in a salt it's usually smaller, and in an alloy it also counts how the atoms share the space.", "Our own script averages the atoms' charges, and gives any maximum of the density on a bond between two like atoms of a non-metal or metalloid to those atoms.", "Electrons between the atoms, as in an electride, count as an atom's unless the density has a maximum there.", "The values leave out spin–orbit coupling."], "values": {"mean_charges_e": {"Au": -0.37, "Zn": 0.68, "Sn": 0.81}, "charges_of_unlike_sites_e": {"Au1": -0.42, "Au2": -0.33}, "mean_basin_volumes_Å3": {"Au": 20.1, "Zn": 12.1, "Sn": 17.5}}, "structure": {"cell": {"a": 3.661, "b": 3.573, "c": 8.433, "beta": 92.4}, "sites": [["Au", "2m", 0.0309, 0, 0.68], ["Au", "2n", 0.4504, 0.5, 0.1578], ["Zn", "1a", 0, 0, 0], ["Sn", "1h", 0.5, 0.5, 0.5]], "relaxed_in": "r²SCAN", "starting_structure": "a calculated one from the Alexandria database"}, "ground_state": {"method": "r²SCAN", "program": "our DFT code", "energy_above_hull_meV_per_atom": 75, "magnetic_order": "none"}, "run_times": {"this_property": ["Our DFT code, r²SCAN single point with Bader charges (6 atoms, 840 k-points): 28 s on 4 vCPUs (AMD EPYC)."]}}